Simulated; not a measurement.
{"formula": "Y2Ga", "space_group": "I4/mcm", "property": "relaxed structure and formation energy", "method": {"name": "r²SCAN", "program": "dft", "known_error": "On alloys and other crystals with few anions or none in our tests, it missed measured formation enthalpies by 0.05 eV per atom and volumes by 1.5% on average. Its competing phases and elements may have used any of our builds. Put on one zero, their energies agreed within 0.13 meV per atom in nine of ten, but about one magnetic run in fifty ended in another state."}, "notes": ["A learned potential took the relaxation's first steps, and DFT finished it. No distortion of lower symmetry was looked for, except any that an order of spins or orbitals brings, so the crystal may be unstable against one.", "The hull is built from a list of measured and predicted phases of these elements, in the same method. Most of those were relaxed by a learned potential and then loosely by DFT, which in a few left the potential's cell as it was.", "In our tests the cohesive energies of 22 transition metals missed by 0.4 eV per atom on average, and a compound carries its elements' errors in proportion.", "The states at the Fermi level are averaged over about 0.1 eV.", "The formation energy is relative to hcp Y (ferromagnetic in r²SCAN, unlike the real metal; the moments lower that metal by about 40 meV per Y atom) and α-Ga.", "r²SCAN can give a metal moments that are too large, or that the real one lacks, and can choose the wrong order."], "structure": {"cell": {"a": 7.147, "c": 6.435}, "sites": [["Y", "8h", 0.1765, 0.6765, 0], ["Ga", "4a", 0, 0, 0.25]], "relaxed_in": "r²SCAN", "before_relaxation": {"source": "a calculated one from the Alexandria database", "space_group": "I4/mcm", "cell": {"a": 7.111, "c": 6.48}, "sites": [["Y", "8h", 0.1751, 0.6751, 0], ["Ga", "4a", 0, 0, 0.25]]}}, "values": {"formation_energy_eV_per_atom": -0.485, "energy_above_hull_meV_per_atom": 60, "cohesive_energy_eV_per_atom": 4.18, "band_gap_eV": 0.0, "states_at_fermi_level_per_eV_per_atom": 0.74, "unenhanced_sommerfeld_coefficient_mJ_per_K2_per_mol_of_atoms": 1.74, "density_g_per_cm3": 5.0, "volume_Å3_per_atom": 27.39, "magnetic_order": "antiferromagnetic", "kind_of_order_is_decided_in_this_method": true, "net_moment_μB_per_formula_unit": 0.0, "dimensions_of_bonding": 3, "is_polar": false, "nearest_neighbours_Å": {"Y–Ga": 3.09}, "neighbours": {"Y": "4 Ga at 3.09 Å and 7 Y (2 at 3.54, 1 at 3.57 and 4 at 3.72 Å)", "Ga": "8 Y at 3.09 Å and 2 Ga at 3.22 Å"}, "lowest_mixture_of_other_formulas": [{"formula": "Y3Ga2", "space_group": "I4/mcm", "share_of_atoms": 0.833, "formation_energy_eV_per_atom": -0.653, "structure_is_from": "the Materials Project"}, {"formula": "Y", "share_of_atoms": 0.167}], "energy_above_that_mixture_meV_per_atom": 60}, "notes_on_the_results": {"notes": ["Another structure of this formula, one built by analogy with a form of Y₂Al, in space group Pnma, lies 23 meV per atom below the crystal. That structure has a formation energy of −0.508 eV per atom and 26.2 Å³ per atom, and is listed with 12 atoms in its primitive cell. On its own mesh of k-points, that structure's gap is zero in r²SCAN."]}, "run_times": {"relaxation_and_ground_state": ["The learned potential PET-MAD, first guess at the structure, which DFT may not use (6 atoms): 20 s on 4 vCPUs (Intel Xeon).", "r²SCAN single point, 12 runs: from 4 s (6 atoms, 192 k-points, light settings) to 42 s (6 atoms, 500 k-points, spin-polarised) on 4 vCPUs (Intel Xeon), summing to 3.4 min.", "r²SCAN single point (24 atoms, 64 k-points, spin-polarised, light settings): 28 s on 16 vCPUs (Intel Xeon).", "r²SCAN relaxation (6 atoms, 256 k-points, spin-polarised, 3 steps): 7 s on 16 vCPUs (AMD EPYC).", "r²SCAN single point with band energies (6 atoms, 500 k-points, bands at 240 k-points, spin-polarised): 31 s on 16 vCPUs (Intel Xeon).", "Together these used 33 vCPU-minutes."]}}